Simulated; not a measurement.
{"formula": "LaMgPd4", "space_group": "F-43m", "property": "relaxed structure and formation energy", "method": {"name": "r²SCAN", "program": "dft", "known_error": "On alloys and other crystals with few anions or none in our tests, it missed measured formation enthalpies by 0.05 eV per atom and volumes by 1.5% on average. Its competing phases and elements may have used any of our builds. Put on one zero, their energies agreed within 0.13 meV per atom in nine of ten, but about one magnetic run in fifty ended in another state."}, "notes": ["A learned potential took the relaxation's first steps, and DFT finished it. No distortion of lower symmetry was looked for, except any that an order of spins or orbitals brings, so the crystal may be unstable against one.", "The hull is built from a list of measured and predicted phases of these elements, in the same method. Most of those were relaxed by a learned potential and then loosely by DFT, which in a few left the potential's cell as it was.", "In our tests the cohesive energies of 22 transition metals missed by 0.4 eV per atom on average, and a compound carries its elements' errors in proportion.", "The states at the Fermi level are averaged over about 0.1 eV.", "The formation energy is relative to double hcp La, hcp Mg and fcc Pd (ferromagnetic in r²SCAN, unlike the real metal; the moments lower that metal by about 10 meV per Pd atom).", "Our list of phases has no other structure of this formula, so none was compared."], "structure": {"cell": {"a": 7.646}, "sites": [["La", "4a", 0, 0, 0], ["Mg", "4c", 0.25, 0.25, 0.25], ["Pd", "16e", 0.6241, 0.6241, 0.6241]], "relaxed_in": "r²SCAN", "before_relaxation": {"source": "a calculated one from the Alexandria database", "space_group": "F-43m", "cell": {"a": 7.695}, "sites": [["La", "4a", 0, 0, 0], ["Mg", "4c", 0.25, 0.25, 0.25], ["Pd", "16e", 0.6242, 0.6242, 0.6242]]}}, "values": {"formation_energy_eV_per_atom": -0.7, "energy_above_hull_meV_per_atom": 86, "cohesive_energy_eV_per_atom": 4.37, "band_gap_eV": 0.0, "states_at_fermi_level_per_eV_per_atom": 0.45, "unenhanced_sommerfeld_coefficient_mJ_per_K2_per_mol_of_atoms": 1.05, "density_g_per_cm3": 8.75, "volume_Å3_per_atom": 18.62, "magnetic_order": "none", "dimensions_of_bonding": 3, "is_polar": false, "nearest_neighbours_Å": {"Pd–Pd": 2.68, "La–Pd": 3.17, "Mg–Pd": 3.17}, "neighbours": {"La": "12 Pd at 3.17 Å and 4 Mg at 3.31 Å", "Mg": "12 Pd at 3.17 Å and 4 La at 3.31 Å", "Pd": "6 Pd (3 at 2.68 and 3 at 2.72 Å), 3 Mg at 3.17 Å and 3 La at 3.17 Å [icosahedron]"}, "lowest_mixture_of_other_formulas": [{"formula": "LaPd3", "space_group": "Pm-3m", "share_of_atoms": 0.667, "formation_energy_eV_per_atom": -0.82, "structure_is_from": "the Materials Project"}, {"formula": "MgPd", "space_group": "Pm-3m", "share_of_atoms": 0.333, "formation_energy_eV_per_atom": -0.717, "structure_is_from": "the Materials Project"}], "energy_above_that_mixture_meV_per_atom": 86}, "notes_on_the_results": {"notes": ["The relaxed crystal is itself among the listed phases, one built by analogy with a form of LaMgNi₄.", "No lower state came from starting with parallel spins."]}, "run_times": {"relaxation_and_ground_state": ["The learned potential PET-MAD, first guess at the structure, which DFT may not use (6 atoms): 7 s on 4 vCPUs (AMD EPYC).", "r²SCAN single point, 5 runs (6 atoms): from 9 s (7×7×7 k-mesh, light settings) to 14 s (7×7×7 k-mesh, spin-polarised, light settings) on 4 vCPUs (Intel Xeon), summing to 61 s.", "r²SCAN relaxation (6 atoms, 7×7×7 k-mesh, 4 steps): 21 s on 4 vCPUs (Intel Xeon).", "r²SCAN single point with band energies (6 atoms, 432 k-points, bands at 72 k-points): 26 s on 4 vCPUs (Intel Xeon).", "Together these used 7.7 vCPU-minutes."]}}